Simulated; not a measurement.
{"formula": "KAsO3", "space_group": "P2_12_12_1", "property": "effective masses", "method": {"name": "r²SCAN without spin–orbit coupling or phonons, as the bare bands' conductivity masses, averaged over each edge's carriers at 300 K", "program": "The DFT code and BoltzTraP2 26.3.1", "known_error": "We have no test on bands as narrow as its holes', whose masses depend strongly on the functional, and whose real carriers often hop as small polarons, while in our tests the electrons' masses of 12 semiconductors were 8% off HSE06's."}, "notes": ["A carrier's mass is the harmonic mean over directions.", "The distance to the next band is the least at one k-point, among the states within 0.1 eV of the edge.", "Coordinates of k are in the reciprocal axes of the conventional cell.", "The remaining notes are on the crystal's structure and ground state.", "A real form can lie above another if it is made at high pressure or temperature. DFT can also misrank two forms, as r²SCAN puts rutile above anatase, and hcp Co above bcc.", "The gap in r²SCAN is typically 20 to 30% too narrow, by our tests."], "structure": {"cell": {"a": 4.601, "b": 5.917, "c": 12.908}, "sites": [["K", "4a", 0.2109, 0.1836, 0.141], ["As", "4a", 0.1623, 0.809, 0.922], ["O", "4a", 0.2117, 0.2794, 0.5459], ["O", "4a", 0.2218, 0.0802, 0.9081], ["O", "4a", 0.2314, 0.6216, 0.832]], "relaxed_in": "r²SCAN", "starting_structure": "a calculated one from the Materials Project"}, "values": {"electron_mass_mₑ": 0.61, "electron_masses_by_direction_mₑ": {"along a": 0.53, "along c": 0.64, "along b": 0.68}, "electron_density_of_states_mass_mₑ": 0.6, "effective_density_of_conduction_states_at_300_K_per_cm3": 1.2e+19, "conduction_bottom_at": "Γ", "distance_to_the_next_conduction_band_eV": 0.49, "hole_mass_mₑ": 9.6, "hole_masses_by_direction_mₑ": {"along b": 6.8, "along a": 7.8, "along c": 26}, "hole_density_of_states_mass_mₑ": 12, "effective_density_of_valence_states_at_300_K_per_cm3": 1e+21, "valence_top_at": "near k = (0.44, 0, 0)", "distance_to_the_next_valence_band_eV": 0.0}, "ground_state": {"method": "r²SCAN", "program": "dft", "energy_above_hull_meV_per_atom": 10, "magnetic_order": "none"}, "notes_on_the_results": {"notes": ["The remaining notes are on the crystal's structure and ground state.", "The crystal lies 10 meV per atom above another structure of this formula, a measured one (COD 4511758) in space group Pbcn."]}, "run_times": {"this_property": ["r²SCAN single point with band energies, 5 runs (20 atoms, 24 k-points): from 13 s (bands at 42 k-points) to 65 s (bands at 320 k-points) on 16 vCPUs (AMD EPYC), summing to 2.9 min.", "r²SCAN single point with band energies, 2 runs (20 atoms, 24 k-points): 17 s (bands at 1 k-point) and 33 s (bands at 26 k-points) on 4 vCPUs (AMD EPYC).", "BoltzTraP2, band interpolation and Boltzmann transport (20 atoms, 10 bands, 289 irreducible k-points): 13 s on 4 vCPUs (AMD EPYC).", "Together these used 51 vCPU-minutes."]}}